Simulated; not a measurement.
{"formula": "SnB2O3F2", "space_group": "P31m", "property": "spontaneous polarisation and its reversal", "method": {"name": "r²SCAN, by the Berry phase along a path from a relaxed non-polar structure, at 0 K", "program": "The DFT code, with our own scripts for that structure, the path, the branch and the barrier", "known_error": "No measurement tests this route's polarisation, but those of 22 ferroelectric phases were typically 28% from the measured ones in our tests."}, "notes": ["The polarisation by this route is the change from the reference, a non-polar structure halfway to the reversed crystal, on the one branch that the Berry phase follows over 7 points of a path from there to the crystal, which are interpolated and not relaxed. It is the charge that this route carries, and one that moves other atoms, or turns whole molecules, can give another size or the opposite sign.", "The reference was relaxed with its symmetry held, and is given with its own axes, origin and order of sites.", "The shifts of the crystal's sites run from the reference to the crystal, and are measured from the mean of the F atoms.", "The ideal field comes from the path's steepest slope of the energy against the polarisation, with the whole crystal turning over at once. Real crystals switch at far lower fields, by moving the walls between domains, if they don't break down first.", "Where a cation has a lone pair, as Pb, Bi and Sn can, r²SCAN can greatly overstate the polar distortion, as it did in PbTiO₃ and Sn₂P₂S₆.", "The values leave out spin–orbit coupling.", "The remaining notes are on the crystal's structure and ground state.", "The gap in r²SCAN is typically 20 to 30% too narrow, by our tests."], "caution": "Some of these results are doubtful; see the notes after them.", "structure": {"cell": {"a": 4.509, "c": 4.78}, "sites": [["Sn", "1a", 0, 0, 0], ["B", "2b", "1/3", "2/3", 0.3987], ["O", "3c", 0.3941, 0, 0.2948], ["F", "2b", "1/3", "2/3", 0.6945]], "relaxed_in": "r²SCAN", "starting_structure": "a calculated one from the Open Quantum Materials Database"}, "values": {"spontaneous_polarisation_μC_per_cm2": null, "switching_barrier_upper_bound_meV_per_atom": 176, "polar_well_depth_upper_bound_meV_per_atom": 162, "ideal_switching_field_upper_bound_MV_per_cm": 51.7, "polarisation_by_this_route_μC_per_cm2": 135, "its_components_along_the_axes_μC_per_cm2": {"c": 135}, "quanta_between_branches_μC_per_cm2": {"c": 91.0}, "shifts_along_the_polarisation_Å": {"Sn": 1.46, "B": 0.98, "O": 0.48, "F": 0.0}, "reference_band_gap_eV": 4.07, "reference_energy_above_the_crystal_meV_per_atom": 162, "reference_structure": {"space_group": "P-62m", "cell": {"a": 4.364, "c": 5.121}, "sites": [["Sn", "1a", 0, 0, 0], ["B", "2d", "1/3", "2/3", 0.5], ["O", "3g", 0.3746, 0, 0.5], ["F", "2c", "1/3", "2/3", 0]]}}, "ground_state": {"method": "r²SCAN", "program": "dft", "energy_above_hull_meV_per_atom": 0, "magnetic_order": "none"}, "notes_on_the_results": {"notes": ["The polarisation is given as this route's and not as the crystal's, since the route breaks covalent bonds of B and F, and so doesn't show that a field could reverse the crystal.", "The path has a hump, 59% of the way from the crystal to the reference. It may be far smaller or absent on a better path, and another route could be easier. Without the hump, the barrier would be the reference's own height.", "The path has a gap at every point that was calculated.", "Another reference, in space group P6/mmm, lies 340 meV per atom above the crystal. Its unrelaxed path's barrier is 340 meV per atom. It gives the same polarisation."]}, "run_times": {"this_property": ["The learned potential PET-OMat, screening of polarisation-switching paths (8 atoms, 2 paths): 10 s on 4 vCPUs (AMD EPYC).", "r²SCAN relaxation, 6 runs (8 atoms): from 3 s (5×5×5 k-mesh, 2 steps) to 13 s (5×5×5 k-mesh, 10 steps) on 4 vCPUs (AMD EPYC), summing to 44 s.", "r²SCAN single point with band energies, 4 runs (8 atoms): from 2 s (135 k-points, bands at 23 k-points) to 4 s (135 k-points, bands at 80 k-points) on 4 vCPUs (AMD EPYC), summing to 11 s.", "r²SCAN single point with Berry-phase polarisation, 13 runs (8 atoms, 6×6×6 k-mesh): 4 to 5 s each on 4 vCPUs (AMD EPYC), summing to 63 s.", "Together these used 8.5 vCPU-minutes."]}}